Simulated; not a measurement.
{"reaction": "SiH3(NiPr2) → SiH3 + NiPr2", "what": "Loss of NiPr2 from (diisopropylamino)silane (DIPAS) as a radical, in the gas", "ligands": {"NiPr2": "diisopropylamido"}, "about": "Each species is calculated as one uncharged molecule in vacuum, in its lowest form found, whatever its form in a real solid, liquid or vapour. Molecules are chosen to fill series, and some have never been made.", "series": ["Loss of NiPr2 from MH3(NiPr2) as a radical, in the gas", "Loss of X from SiH3X as a radical, in the gas", "Loss of NiPr2 from Si(NiPr2)Z3 as a radical, in the gas"], "method": {"program": "The DFT code, in Gaussian basis sets, with all electrons and scalar relativity (X2C).", "structures": "Shapes, conformers and spins were searched with the learned potential OrbMol-v2. The lowest few of each spin were then relaxed in PBE0-D3(BJ), which also gave the harmonic vibrations. That used x2c-TZVPPall on C and H, and the energies' basis on other atoms.", "energies": "Single points on those structures, each with a search for lower electronic states, in x2c-TZVPPall (quadruple zeta from K on) with added diffuse functions, and with no counterpoise correction. Open shells are unrestricted, and so is a singlet where that lowers it. Each species has the spin that is lowest in ωB97M-V, which is the main method. ωB97M(2) is a double hybrid.", "CCSD(T)": "On restricted Hartree–Fock orbitals, in x2c-TZVPPall, plus MP2's change on going to x2c-QZVPPall with added diffuse functions. Hf to Hg instead have cc-pwCVTZ-PP and cc-pwCVQZ-PP, with core potentials. The valence is correlated, with any shells just under it, and the rest is frozen. It isn't extrapolated to a complete basis.", "thermal_terms": "An ideal gas at 1 bar, of rigid rotors with PBE0-D3(BJ)'s unscaled harmonic vibrations. The entropy of modes under about 100 cm⁻¹ is damped by Grimme's formula. Only one conformer counts, so entropies and free energies of floppy molecules are rough. All the methods share these terms, and the spin–orbit shift.", "charges_and_bond_orders": "Intrinsic charges and spin populations come from the DFT code's own form of intrinsic atomic orbitals, and bond orders are Wiberg–Mayer indices in similar orbitals.", "spin_orbit_coupling": "Only degenerate radicals' first-order lowering is counted, from their PBE0 orbitals, or for a free atom from the DFT code's built-in PBE atom."}, "check_against_measurements": "This reaction counts as unchecked, as the check had too few cases like it. On 36 measured main-group bond enthalpies (nearly all to H, halogens or alkyls, and none of them to Ga or In), ωB97M-V is off by a mean of 10 kJ/mol (3.1%), and passes the marks that were set beforehand.", "check_of_the_search": "Of 139 random reactions that were searched again, with 2.5 times the effort and other random starts, 0 of 263 species and 2 of 32 saddles came out over 4 kJ/mol lower. The largest fall in a barrier was 41 kJ/mol (13%). The reaction enthalpies moved by a mean of 0.1 kJ/mol (0.04%). That leaves out 1 whose repeat hadn't ended.", "products_less_reactants": {"enthalpy_at_298_K_kJ_per_mol": {"ωB97M-V": 371.4, "PBE0-D3(BJ)": 347.4, "r²SCAN-D4": 330.0, "ωB97M(2)": 371.8, "CCSD(T)": 366.0}, "agreement": "The 5 values agree on its sign. They span 42 kJ/mol, or 11% of ωB97M-V's.", "its_parts_kJ_per_mol": {"ωB97M-V electronic energy": 387.1, "spin–orbit shift": 0.0, "PBE0-D3(BJ) zero-point energy": -20.1, "heating to 298 K": 4.5}, "PBE0-D3(BJ)_entropy_at_298_K_J_per_mol_K": 173, "ωB97M-V_Gibbs_energy_at_1_bar_kJ_per_mol": {"298 K": 320, "500 K": 284, "700 K": 249}, "D3(BJ)_dispersion's_part_of_PBE0's_value_kJ_per_mol": 17.3}, "the_broken_bond_in_PBE0-D3(BJ)": {"ligand": "NiPr2", "distances_Å": {"Si–N": 1.716}, "bond_order": 0.9, "relaxed_force_constant_N_per_m": 426, "ligand's_intrinsic_charge_e": -0.32, "ligand's_Bader_charge_e": -0.77, "electronic_energy_to_part_the_unrelaxed_fragments_kJ_per_mol": 383, "their_relaxation_afterwards_kJ_per_mol": {"the rest": -2, "the ligand": -19}}, "ceilings_on_the_rate": {"method": "A rough ceiling, as no path was searched: the equilibrium constant, times the rate at which the two products would rejoin if every collision of hard spheres 5 Å across did so, and at most kT/h. A barrier to rejoining, a change of spin or the need to line up makes the real rate lower, perhaps by powers of ten. It's the forward rate alone, in the high-pressure limit, so a small molecule at a reactor's pressure can be far slower, and a surface far faster. The rates aren't checked against measurements, and an error of 10 kJ/mol changes one 8-fold at 300 °C. The methods share their entropies, whose error can be tenfold too, and isn't in the spread.", "200 °C": {"log10_of_the_rate_per_s": {"ωB97M-V": -22.0, "PBE0-D3(BJ)": -19.4, "r²SCAN-D4": -17.5, "ωB97M(2)": -22.1, "CCSD(T)": -21.4}, "spread_across_methods_in_powers_of_ten": 4.6, "in_ωB97M-V": {"set_by": "the products' parting", "ΔH_kJ_per_mol": 371, "log10_of_the_prefactor_of_exp(−ΔH/RT)_per_s": 18.9}}, "300 °C": {"log10_of_the_rate_per_s": {"ωB97M-V": -14.9, "PBE0-D3(BJ)": -12.7, "r²SCAN-D4": -11.1, "ωB97M(2)": -14.9, "CCSD(T)": -14.4}, "spread_across_methods_in_powers_of_ten": 3.8, "in_ωB97M-V": {"set_by": "the products' parting", "ΔH_kJ_per_mol": 371, "log10_of_the_prefactor_of_exp(−ΔH/RT)_per_s": 18.9}}, "400 °C": {"log10_of_the_rate_per_s": {"ωB97M-V": -9.9, "PBE0-D3(BJ)": -8.0, "r²SCAN-D4": -6.7, "ωB97M(2)": -9.9, "CCSD(T)": -9.5}, "spread_across_methods_in_powers_of_ten": 3.2, "in_ωB97M-V": {"set_by": "the products' parting", "ΔH_kJ_per_mol": 370, "log10_of_the_prefactor_of_exp(−ΔH/RT)_per_s": 18.8}}}, "species": [{"species": "SiH3(NiPr2)", "name": "(diisopropylamino)silane (DIPAS)", "formula": "C6H17NSi", "spin": "singlet", "starts_relaxed": {"by the learned potential": 32, "by DFT, until clearly higher": 2}, "in_PBE0-D3(BJ)": {"bonds_to_the_centre": [{"ligand": "H", "count": 2, "distances_Å": {"Si–H": 1.496}, "bond_order": 0.89, "relaxed_force_constant_N_per_m": 265, "ligand's_intrinsic_charge_e": -0.17}, {"ligand": "H", "count": 1, "distances_Å": {"Si–H": 1.486}, "bond_order": 0.94, "relaxed_force_constant_N_per_m": 278, "ligand's_intrinsic_charge_e": -0.14}, {"ligand": "NiPr2", "count": 1, "distances_Å": {"Si–N": 1.716}, "bond_order": 0.9, "relaxed_force_constant_N_per_m": 426, "ligand's_intrinsic_charge_e": -0.32}], "angles_degrees": {"H–Si–H": [107, 110], "H–Si–N": [108, 110, 115]}, "centre's_charge_e": {"intrinsic": 0.76, "Bader": 2.83}, "dipole_moment_D": 1.33, "highest_filled_level_eV": -6.21, "orbital_gap_eV": 5.99, "zero_point_energy_kJ_per_mol": 578.1, "entropy_at_298_K_J_per_mol_K": 434, "strongest_harmonic_infrared_bands_[cm⁻¹,km/mol]": [[972, 317], [1230, 185], [2152, 162], [2212, 210], [3123, 121]], "atoms_Å": "Si 0.000 0.000 0.000; H -0.623 -0.753 -1.132; H -0.456 1.410 -0.116; H -0.522 -0.604 1.254; C 2.022 -2.450 0.232; C 2.494 -1.065 0.655; C 2.511 -0.926 2.171; N 1.716 0.002 0.026; C 2.427 0.915 -0.865; C 3.494 1.716 -0.129; C 2.999 0.220 -2.096; H 0.997 -2.633 0.566; H 2.048 -2.557 -0.853; H 2.651 -3.228 0.672; H 3.524 -0.954 0.304; H 1.504 -1.030 2.580; H 2.892 0.053 2.463; H 3.140 -1.694 2.628; H 1.678 1.633 -1.218; H 4.287 1.069 0.253; H 3.057 2.252 0.714; H 3.959 2.442 -0.800; H 2.214 -0.308 -2.641; H 3.460 0.944 -2.771; H 3.768 -0.507 -1.821"}}, {"species": "SiH3", "name": "silyl radical", "formula": "H3Si", "spin": "doublet", "⟨S²⟩_in_ωB97M-V": 0.751, "starts_relaxed": {"by the learned potential": 16, "by DFT, until clearly higher": 3}, "in_PBE0-D3(BJ)": {"bonds_to_the_centre": [{"ligand": "H", "count": 3, "distances_Å": {"Si–H": 1.485}, "bond_order": 0.98, "relaxed_force_constant_N_per_m": 282, "ligand's_intrinsic_charge_e": -0.1}], "angles_degrees": {"H–Si–H": [111]}, "centre's_charge_e": {"intrinsic": 0.3, "Bader": 2.0}, "centre's_intrinsic_spin_population": 1.01, "dipole_moment_D": 0.01, "highest_filled_level_eV": -6.4, "orbital_gap_eV": 3.84, "zero_point_energy_kJ_per_mol": 55.4, "entropy_at_298_K_J_per_mol_K": 217, "strongest_harmonic_infrared_bands_[cm⁻¹,km/mol]": [[746, 54], [925, 114], [2195, 7], [2235, 209]], "atoms_Å": "Si 0.000 0.000 0.000; H 1.078 -0.775 -0.666; H 0.330 1.447 0.047; H -0.283 -0.531 1.358"}}, {"species": "NiPr2", "name": "diisopropylaminyl radical", "formula": "C6H14N", "smiles": "CC(C)[N]C(C)C", "spin": "doublet", "⟨S²⟩_in_ωB97M-V": 0.754}], "run_times": ["search over shapes, conformers and spins, with the learned potential OrbMol-v2, 3 runs (4 to 25 atoms): 11 to 113 s each on 4 vCPUs (AMD EPYC).", "PBE0-D3(BJ) relaxations and vibrations, in the DFT code, 2 runs (21 to 25 atoms): 71 to 75 s each on 8 vCPUs (AMD EPYC).", "single points in four functionals, with PBE0's charges and bond orders, in the DFT code, 2 runs (21 to 25 atoms): 65 to 120 s each on 8 vCPUs (AMD EPYC).", "PBE0-D3(BJ) relaxations and vibrations, in the DFT code (4 atoms): 10 s on 4 vCPUs (AMD EPYC).", "single points in four functionals, with PBE0's charges and bond orders, in the DFT code (4 atoms): 11 s on 4 vCPUs (AMD EPYC).", "CCSD(T) in a triple-zeta basis, and MP2 in a quadruple-zeta one, in the DFT code, 2 runs (21 to 25 atoms): 213 to 586 s each on 32 vCPUs (AMD EPYC).", "CCSD(T) in a triple-zeta basis, and MP2 in a quadruple-zeta one, in the DFT code (4 atoms): 4 s on 4 vCPUs (AMD EPYC).", "CCSD(T) in a triple-zeta basis, and MP2 in a quadruple-zeta one, in the DFT code, in which at least one calculation stopped for want of memory (21 atoms): 104 s on 16 vCPUs (AMD EPYC).", "PBE0-D3(BJ) single points of the two unrelaxed fragments, in the DFT code (21 atoms): 5 s on 8 vCPUs (AMD EPYC)."]}